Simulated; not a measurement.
{"formula": "Ba2MgUS6", "space_group": "P2_1/c", "property": "orbital make-up of the electronic states", "method": {"name": "r²SCAN+rVV10, with Löwdin's projections of the states", "program": "our DFT code", "known_error": "In our tests on 61 crystals, our DFT code and VASP agreed within 0.05 eV on a centre and 1 point on a share nine times in ten, but another choice of orbitals often changes a share by 10 to 60% of itself, and typically moves a centre by 0.1 eV, or by 0.3 for an early metal's d and 0.7 for a metal's p."}, "notes": ["Our DFT code projects the states on free atoms' orbitals, made orthogonal by Löwdin's method, and our own script averages over energy, so counts and shares are approximate.", "A shell's centre is the mean energy of the middle 80% of its filled states, over all its element's atoms, and its marks are the means around their 10% and 90% points. Its count includes its share of the bonds, so a formally empty shell has one too.", "Energies are from the valence-band top, and states are counted down to −12 eV, or −17 for Ba 5p, U 6d and S 3p. A shell may have gaps between its marks, so its centre is a mean and needn't be a level. Weight in a distant band can pull a mark far out, and the centre too.", "In reality the 5f states of U are much changed by spin–orbit coupling and by correlation, which are left out, so their figures are only a rough guide.", "The shares of the highest filled and the lowest empty state are means over any states that are degenerate with them. Those within 0.3 eV can differ, since a flatter band nearby can outweigh that state.", "The rest of the states lies in shells that aren't named, such as most elements' outer s, or in no orbital, as between the atoms. Most metals' empty p shells aren't projected on, so their neighbours' counts and shares take in part of that weight.", "The empty d shell of Ba is projected on for the shares, and not for the counts.", "The d shells of Ba and U are wide enough to take in part of the neighbours' states, so their weight in the filled states can be too high.", "These states are calculated without spin–orbit coupling, which would split Ba 5p.", "The remaining notes are on the crystal's structure and ground state.", "With spin–orbit coupling a gap in r²SCAN+rVV10 is usually too narrow, so it needn't be nearer the real one than the gap without."], "caution": "The crystal's structure or ground state is in some doubt; see the notes after the results.", "values": {"filled_shells": {"Ba 5p": {"electrons_per_atom": 6.0, "centre_eV": -11.98, "lower_mark_eV": -12.6, "upper_mark_eV": -11.0}, "U 6d": {"electrons_per_atom": 3.0, "centre_eV": null, "lower_mark_eV": null, "upper_mark_eV": -1.8}, "U 5f": {"electrons_per_atom": 2.8, "centre_eV": -1.29, "lower_mark_eV": -2.3, "upper_mark_eV": -0.8}, "S 3p": {"electrons_per_atom": 4.8, "centre_eV": -1.76, "lower_mark_eV": -3.3, "upper_mark_eV": -0.4}}, "shares_within_0.3_eV_of_the_valence_band_top_percent": {"S 3p": 90, "Ba 5d": 4, "U 5f": 2, "the rest": 3}, "shares_within_0.3_eV_of_the_conduction_band_bottom_percent": {"U 5f": 99, "Ba 5d": 1}, "shares_of_the_highest_filled_state_percent": {"S 3p": 92, "Ba 5d": 5, "U 6d": 1, "the rest": 2}, "shares_of_the_lowest_empty_state_percent": {"U 5f": 98, "Ba 5d": 1, "the rest": 1}}, "structure": {"cell": {"a": 7.067, "b": 7.105, "c": 12.247, "beta": 125.08}, "sites": [["Ba", "4e", 0.2395, 0.0425, 0.7482], ["Mg", "2a", 0, 0, 0], ["U", "2d", 0.5, 0, 0.5], ["S", "4e", 0.1824, 0.2119, 0.4672], ["S", "4e", 0.2576, 0.7139, 0.4685], ["S", "4e", 0.3134, 0.0041, 0.2511]], "relaxed_in": "r²SCAN+rVV10", "starting_structure": "a calculated one from the Alexandria database"}, "ground_state": {"method": "r²SCAN+rVV10", "program": "our DFT code", "energy_above_hull_meV_per_atom": 0, "magnetic_order": "none"}, "notes_on_the_results": {"notes": ["Part of U 6d lies far down, among the s bands, which pull its lower mark down to −11.9 eV, and can pull its centre too, which comes out at −4.58 eV, so neither is given as a value.", "The highest energy at which Ba 5p holds most of the states is −11.76 eV, with no empty range between that and the next filled states.", "The remaining notes are on the crystal's structure and ground state.", "At its size, the gap in r²SCAN+rVV10 is typically 20 to 40% too narrow, by our tests, and can be under half the real one."]}, "run_times": {"this_property": ["Our DFT code, r²SCAN+rVV10 single point with density of states, 2 runs (20 atoms, 48 k-points, 384-point k-mesh for the density of states): 93 s to 2.5 min each on 16 vCPUs (Intel Xeon).", "Of these, the runs added for the analysis of the shells (methods run: r²SCAN+rVV10) used 25 vCPU-minutes.", "Of these, the runs added for the analysis of the band edges (methods run: r²SCAN+rVV10) used 41 vCPU-minutes.", "A calculation may also rest on runs that weren't added for it."]}}